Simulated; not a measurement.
{"formula": "HoMnO3", "space_group": "Pnma", "property": "phonon spectrum", "method": {"name": "harmonic phonons by finite displacements in r²SCAN+U", "program": "Our DFT code for the forces and phonopy 4.13 for the interpolation, with our own scripts for the force constants and sums", "known_error": "In our tests of r²SCAN on magnetic insulators, mostly with a U, the highest optical frequency at Γ, without any longitudinal shift, was typically 1% from the measured one and at worst 35% (17 crystals), and the entropy, which lacks the spins' part, up to 22% too low (4)."}, "notes": ["The force constants are from frozen waves at 8 distinct wavevectors, on a superlattice that is at least 10 Å across.", "The LO–TO splitting is from Born charges and ε∞ found by perturbation theory in our DFT code with PBEsol+U, on the crystal as relaxed in PBEsol+U, with a U of 3.9 eV on Mn, so the longitudinal modes and the highest frequency are less sure than the rest.", "The optical frequencies at Γ are without the shift of the longitudinal modes.", "The sums over the modes are given whether or not the crystal survives to each temperature, and leave out anharmonicity, thermal expansion and the spins' part.", "The sums also lack the part of the 4f electrons that are held in the core.", "An instability between the calculated wavevectors could be missed, as could a weak one to a uniform strain.", "The Debye temperature is that of a Debye spectrum with the same mean frequency, and can lie far from the usual one, which rests on the sound waves.", "The dispersion's lines are in the reciprocal axes of the conventional cell, and run from Γ up to the wave that doubles the primitive cell. A point with * is interpolated, which is least sure for the lowest branches, and can make a real mode imaginary. At ζ = 0 the longitudinal modes have their shift for that direction.", "Wavevectors q are in the reciprocal axes of the conventional cell.", "Our tests of these vibrations against measurement had no crystal with a partly filled 4f shell in the core.", "The remaining notes are on the crystal's structure and ground state.", "A real form can lie above another if it is made at high pressure or temperature. DFT can also misrank two forms, as r²SCAN puts rutile above anatase, and hcp Co above bcc.", "Ho is calculated as trivalent, with its 4f electrons held in the core, so their moment and levels are left out. Its PAW file is pslibrary's, regenerated with an added f projector that was set by agreement with VASP.", "In our tests on oxides, the gap in r²SCAN with a U missed measured ones by 0.5 eV on average, and was about as often too wide as too narrow.", "r²SCAN+U can choose the wrong magnetic order, or give one to a crystal that really has none."], "values": {"has_imaginary_modes": false, "highest_frequency_cm-1": 669, "optical_frequencies_at_gamma_cm-1": [82, 98, 112, 113, 120, 127, 139, 148, 159, 163, 166, 180, 181, 202, 205, 231, 258, 267, 274, 286, 286, 291, 312, 317, 324, 329, 330, 334, 336, 336, 342, 344, 362, 366, 374, 397, 399, 410, 457, 467, 474, 479, 490, 511, 516, 526, 538, 538, 539, 541, 574, 575, 579, 582, 588, 596, 626], "highest_longitudinal_frequency_at_gamma_cm-1": 669, "frequencies_at_zone_boundary_cm-1": {"q = (0, 1/2, 0)": [69, 69, 77, 77, 99, 99, 112, 112, 125, 125, 140, 140, 176, 176, 193, 193, 220, 220, 231, 231, 269, 269, 271, 271, 300, 300, 323, 323, 325, 325, 334, 334, 344, 344, 370, 370, 378, 378, 427, 427, 450, 450, 469, 469, 493, 493, 503, 503, 515, 515, 545, 545, 556, 556, 564, 564, 605, 605, 662, 662], "q = (1/2, 1/2, 0)": [72, 72, 72, 72, 98, 98, 98, 98, 140, 140, 140, 140, 208, 208, 208, 208, 216, 216, 216, 216, 255, 255, 255, 255, 302, 302, 302, 302, 335, 335, 335, 335, 383, 383, 383, 383, 415, 415, 415, 415, 438, 438, 438, 438, 504, 504, 504, 504, 522, 522, 522, 522, 558, 558, 558, 558, 633, 633, 633, 633], "q = (1/2, 0, 0)": [74, 74, 83, 83, 110, 110, 112, 112, 125, 125, 136, 136, 157, 157, 204, 204, 220, 220, 233, 233, 245, 245, 288, 288, 308, 308, 314, 314, 323, 323, 341, 341, 352, 352, 361, 361, 400, 400, 423, 423, 450, 450, 466, 466, 486, 486, 511, 511, 514, 514, 554, 554, 562, 562, 577, 577, 608, 608, 623, 623], "q = (1/2, 0, 1/2)": [76, 76, 90, 90, 103, 103, 103, 103, 119, 119, 159, 159, 170, 170, 195, 195, 209, 209, 242, 242, 254, 254, 261, 261, 277, 277, 302, 302, 329, 329, 358, 358, 362, 362, 370, 370, 408, 408, 416, 416, 425, 425, 431, 431, 459, 459, 536, 536, 543, 543, 550, 550, 577, 577, 582, 582, 605, 605, 608, 608], "q = (0, 0, 1/2)": [81, 81, 85, 85, 94, 94, 108, 108, 121, 121, 148, 148, 172, 172, 210, 210, 215, 215, 243, 243, 248, 248, 251, 251, 289, 289, 315, 315, 316, 316, 326, 326, 372, 372, 373, 373, 388, 388, 420, 420, 436, 436, 445, 445, 468, 468, 522, 522, 522, 522, 551, 551, 568, 568, 576, 576, 628, 628, 642, 642], "q = (1/2, 1/2, 1/2)": [83, 83, 83, 83, 97, 97, 97, 97, 135, 135, 135, 135, 198, 198, 198, 198, 236, 236, 236, 236, 249, 249, 249, 249, 278, 278, 278, 278, 340, 340, 340, 340, 392, 392, 392, 392, 405, 405, 405, 405, 431, 431, 431, 431, 480, 480, 480, 480, 536, 536, 536, 536, 586, 586, 586, 586, 617, 617, 617, 617], "q = (0, 1/2, 1/2)": [88, 88, 95, 95, 100, 100, 107, 107, 111, 111, 122, 122, 215, 215, 217, 217, 220, 220, 223, 223, 242, 242, 253, 253, 265, 265, 313, 313, 316, 316, 340, 340, 359, 359, 370, 370, 421, 421, 422, 422, 436, 436, 464, 464, 482, 482, 484, 484, 524, 524, 529, 529, 554, 554, 586, 586, 641, 641, 642, 642]}, "dispersion_cm-1": {"(ζ, 0, 0)": {"ζ = 0": [0, 0, 0, 82, 98, 112, 113, 120, 127, 139, 147, 159, 163, 166, 180, 181, 202, 207, 231, 267, 274, 285, 286, 291, 294, 312, 317, 324, 329, 330, 335, 336, 337, 342, 344, 362, 374, 397, 399, 410, 450, 457, 467, 474, 479, 490, 512, 516, 538, 538, 539, 541, 552, 574, 575, 582, 588, 596, 616, 626], "ζ = 1/4*": [43, 49, 76, 84, 92, 113, 113, 121, 124, 126, 137, 155, 158, 160, 194, 200, 203, 210, 226, 256, 262, 266, 289, 296, 298, 303, 313, 317, 326, 334, 335, 338, 343, 351, 353, 362, 379, 406, 407, 417, 448, 451, 465, 476, 480, 495, 502, 521, 526, 532, 534, 548, 554, 574, 576, 580, 594, 608, 615, 627], "ζ = 1/2": [74, 74, 83, 83, 110, 110, 112, 112, 125, 125, 136, 136, 157, 157, 204, 204, 220, 220, 233, 233, 245, 245, 288, 288, 308, 308, 314, 314, 323, 323, 341, 341, 352, 352, 361, 361, 400, 400, 423, 423, 450, 450, 466, 466, 486, 486, 511, 511, 514, 514, 554, 554, 562, 562, 577, 577, 608, 608, 623, 623]}, "(0, ζ, 0)": {"ζ = 0": [0, 0, 0, 82, 98, 112, 113, 120, 127, 139, 147, 163, 166, 178, 180, 193, 202, 205, 231, 258, 267, 274, 286, 286, 291, 312, 317, 324, 329, 330, 335, 336, 338, 342, 344, 362, 366, 397, 399, 410, 457, 459, 467, 474, 479, 490, 511, 516, 526, 538, 538, 539, 541, 574, 575, 579, 588, 596, 626, 669], "ζ = 1/4*": [36, 40, 65, 85, 97, 103, 107, 120, 128, 129, 142, 155, 172, 179, 183, 202, 206, 206, 229, 252, 269, 270, 276, 290, 291, 299, 312, 326, 327, 329, 332, 338, 339, 352, 353, 366, 377, 390, 404, 413, 458, 466, 467, 468, 480, 492, 511, 515, 520, 520, 540, 544, 544, 566, 570, 570, 600, 601, 642, 669], "ζ = 1/2": [69, 69, 77, 77, 99, 99, 112, 112, 125, 125, 140, 140, 176, 176, 193, 193, 220, 220, 231, 231, 269, 269, 271, 271, 300, 300, 323, 323, 325, 325, 334, 334, 344, 344, 370, 370, 378, 378, 427, 427, 450, 450, 469, 469, 493, 493, 503, 503, 515, 515, 545, 545, 556, 556, 564, 564, 605, 605, 662, 662]}, "(0, 0, ζ)": {"ζ = 0": [0, 0, 0, 82, 98, 112, 113, 120, 127, 139, 147, 159, 163, 166, 181, 198, 202, 205, 258, 267, 270, 274, 286, 286, 291, 315, 317, 324, 329, 330, 336, 336, 342, 344, 346, 362, 366, 374, 397, 399, 426, 457, 467, 474, 490, 511, 516, 524, 526, 538, 538, 540, 541, 575, 579, 582, 588, 596, 626, 658], "ζ = 1/4*": [47, 47, 87, 88, 98, 105, 112, 113, 121, 127, 131, 159, 161, 177, 190, 198, 212, 217, 244, 254, 255, 269, 271, 278, 278, 308, 315, 316, 318, 323, 324, 329, 355, 360, 373, 376, 377, 385, 387, 402, 435, 446, 455, 475, 482, 490, 505, 519, 534, 540, 541, 543, 553, 571, 574, 579, 609, 614, 633, 655], "ζ = 1/2": [81, 81, 85, 85, 94, 94, 108, 108, 121, 121, 148, 148, 172, 172, 210, 210, 215, 215, 243, 243, 248, 248, 251, 251, 289, 289, 315, 315, 316, 316, 326, 326, 372, 372, 373, 373, 388, 388, 420, 420, 436, 436, 445, 445, 468, 468, 522, 522, 522, 522, 551, 551, 568, 568, 576, 576, 628, 628, 642, 642]}}, "density_of_states": {"bin_width_cm-1": 40, "percent_of_modes": [0, 3, 11, 6, 5, 7, 9, 7, 8, 7, 7, 6, 5, 9, 5, 5, 1]}, "mean_frequency_cm-1": 338, "mean_frequency_by_element_cm-1": {"Ho": 132, "Mn": 293, "O": 422}, "debye_temperature_of_the_mean_frequency_K": 648, "widest_gap_cm-1": 0, "zero_point_energy_meV_per_atom": 62.8, "vibrational_free_energy_meV_per_atom": {"50 K": 63, "100 K": 61, "200 K": 52, "298 K": 35, "600 K": -53, "1000 K": -226}, "vibrational_entropy_J_per_K_mol_atoms": {"50 K": 1.3, "100 K": 4.8, "200 K": 12.9, "298 K": 19.9, "600 K": 35.1, "1000 K": 47.4}, "isochoric_heat_capacity_J_per_K_mol_atoms": {"50 K": 2.9, "100 K": 7.8, "200 K": 15.6, "298 K": 19.6, "600 K": 23.4, "1000 K": 24.3}, "isochoric_specific_heat_at_298_K_J_per_g_K": 0.365, "mean_on_site_force_constant_N_per_m": {"Ho": 221, "Mn": 339, "O": 184}, "rms_displacement_along_one_axis_at_298_K_Å": {"Ho": 0.066, "Mn": 0.062, "O": 0.075}, "rms_displacement_along_one_axis_at_0_K_Å": {"Ho": 0.031, "Mn": 0.037, "O": 0.054}, "rms_displacement_by_axis_at_298_K_Å": {"Ho": {"a": 0.062, "b": 0.069, "c": 0.068}, "Mn": {"a": 0.068, "b": 0.059, "c": 0.059}, "O": {"a": 0.077, "b": 0.075, "c": 0.073}}}, "measured": ["Measured on HoMnO3 (P63cm): heat capacity 105.7 J/(mol K) (298 K, one fit to own DSC data).", "Measured on HoMnO3 (P63cm): heat capacity 105.7 J/(mol K), or 21.14 J/(K·mol of atoms) (298 K, one fit to own DSC data).", "Measured: highest zone-centre phonon 615 cm⁻¹ (powder, polarized micro-Raman at room temperature)."], "structure": {"cell": {"a": 5.815, "b": 7.357, "c": 5.244}, "sites": [["Ho", "4c", 0.0848, 0.25, 0.4811], ["Mn", "4a", 0, 0, 0], ["O", "4c", 0.4588, 0.25, 0.6182], ["O", "8d", 0.1725, 0.5558, 0.7001]], "relaxed_in": "r²SCAN+U (U = 1.7 eV on Mn)", "starting_structure": "a calculated one from the Materials Project"}, "ground_state": {"method": "r²SCAN+U", "program": "our DFT code", "energy_above_hull_meV_per_atom": 13, "magnetic_order_without_4f_moments": "ferromagnetic"}, "notes_on_the_results": {"notes": ["The zone's boundary is listed only where a wave doubles the cell. The softest mode there has 72% of its kinetic energy on Ho, 15% on Mn and 13% on O, and moves the atoms mostly along c. Ho moves furthest.", "The spectrum has no gap wider than 6 cm⁻¹.", "The forces are those of its calculated ferromagnetic order at 0 K.", "The remaining notes are on the crystal's structure and ground state.", "The crystal lies 13 meV per atom above another structure of this formula, a measured one (COD 4002323) in space group P6_3cm.", "The gap depends on the magnetic order: on the k-points of the final runs in r²SCAN+U, an order with opposed spins at +4.0 meV per Mn has a gap about 0.8 eV wider than the given order's."]}, "run_times": {"this_property": ["Our DFT code, r²SCAN+U single point, 81 runs (spin-polarised): from 24 s (20 atoms, 256 k-points) to 5.6 min (40 atoms, 128 k-points) on 16 vCPUs, summing to 3.3 h.", "Our DFT code, PBEsol+U single point, 5 runs (20 atoms, spin-polarised): from 11 s (24 k-points, light settings) to 57 s (180 k-points) on 4 vCPUs (AMD EPYC), summing to 2.1 min.", "Our DFT code, PBEsol+U single point (20 atoms, 192 k-points, spin-polarised): 19 s on 16 vCPUs (AMD EPYC).", "Our DFT code, PBEsol+U search for the lowest filling of the orbitals, 2 runs (20 atoms, 18 k-points, spin-polarised, light settings): 9 to 13 s each on 4 vCPUs (AMD EPYC).", "Our DFT code, PBEsol+U relaxation (20 atoms, 90 k-points, spin-polarised, 5 steps): 48 s on 16 vCPUs (AMD EPYC).", "Our DFT code, PBEsol+U single point with band energies, 3 runs (20 atoms, 180 k-points, spin-polarised): from 16 s (bands at 24 k-points) to 29 s (bands at 127 k-points) on 16 vCPUs (AMD EPYC), summing to 61 s.", "Our DFT code, PBEsol+U DFPT permittivity and Born charges with their ground state (20 atoms, 180 k-points, 720-point k-mesh for the field's response in a reduced basis, spin-polarised): 10 min on 16 vCPUs (AMD EPYC).", "phonopy, phonon spectrum and thermal properties from given force constants (20 atoms): 5 s on 4 vCPUs (AMD EPYC).", "phonopy, phonon density of states from given force constants (20 atoms): 3 s on 4 vCPUs (AMD EPYC).", "phonopy, phonon dispersion from given force constants (20 atoms): 1 s on 4 vCPUs (AMD EPYC).", "Together these used 56 vCPU-hours."]}}